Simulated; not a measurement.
{"property": "capture of carriers at a defect's level", "host": "germanium", "formula": "Ge", "space_group": "Fd-3m", "defect": "an interstitial C", "symbol": "C_i", "level": "(0/-1)", "series": ["Capture at the levels of C_i in germanium", "Capture at the (0/-1) level of C_i in germanium, alone and with a neighbouring defect", "Capture at the (0/-1) level of interstitials in germanium", "Capture at the (0/-1) level of interstitial C, in several hosts"], "method": "Every value is calculated by DFT, and not measured, in our plane-wave PAW DFT code. Each is under its method's name: the screened hybrid HSE06; DD-r²SCAN, which is r²SCAN with a share of 1/ε∞ = 0.065 of unscreened exact exchange; the middle-range hybrid HISS; or plain r²SCAN, whose gap is too narrow. The cell has 216 sites, on the measured lattice (at 298 K, doi:10.1107/S0021889875010965), with a shifted 2×2×2 k-mesh and smooth cutoffs centred on 390 eV (HSE06, DD-r²SCAN, HISS and r²SCAN). The defect's runs and the band edges take large frozen cores for Ge. Each charge's start came from a search of many sites, shapes and spins in r²SCAN and HSE06. HSE06 relaxed those starts. To find two states that a downhill path joins, one charge's structure is then given the other charge and relaxed. Each method relaxed both states at those spins, and followed each along the line through the minima, with closed shells kept unpolarised. Lower electronic states were searched for at both minima's structures, and not at the other points. The points take a looser SCF tolerance than the default, which moved a test's energy by under 0.2 meV. Where the carrier leaves its orbital on the defect, the difference of the two curves is extended as a straight line. Levels have Kumagai and Oba's correction (Phys. Rev. B 89, 195205), and count from that method's own band edges. Cross-sections follow Alkauskas, Yan and Van de Walle (Phys. Rev. B 90, 075202), on each method's anharmonic curves. All take HSE06's electron–phonon coupling with the bands within 26 meV of the edge, uncorrected for the cell's charge, and a point charge's Sommerfeld factor at HSE06's harmonic mean mass. That analysis is by our own code. There is no spin–orbit coupling, dispersion term, vibrational entropy or narrowing of the gap by vibrations.", "lab_check": {"result": "This kind missed most of the marks that were set before it was compared with measurements. Only its levels passed. The figures are HSE06's, mostly for Si, Ge and GaN, and no gate oxide or silicon nitride was checked.", "levels": "Passed in HSE06 and DD-r²SCAN, and missed in the other two. 55 of 57 were found, and missed by 0.13 eV on average (10% of the gap), and by up to 0.67. DD-r²SCAN's missed by 0.13, HISS's by 0.18 and r²SCAN's by 0.28. Differences within a host missed by 0.14 eV, which is 90% of their mean size, though those over 0.2 eV had the right sign in 93% of pairs. The only three in oxides (Ga₂O₃ and ZnO) were all about 0.4 eV too shallow (34 to 71% of their depth). HSE06's gaps of GaN and AlN are 8% too narrow, and the other hybrids' 5 to 16% too wide. Oxides' gaps may be further off.", "relaxation_energies": "Missed. 20 were too large by 0.17 eV on average (53% of the measured mean), as an offset and not a factor, and the other hybrids' were larger still. In GaN about 0.07 eV of that comes from how the measured ones are defined. Changes within a host were good to 28%, and those over 0.1 eV had the right sign in 96% of pairs. Ten phonon energies were 37% too low, largely as they leave out the ions beyond the cell.", "light": "Missed. All 16 energies were too low, by 0.45 eV on average (17%; DD-r²SCAN's missed by 12% and HISS's by 11%) and by up to 1.3 in ZnO, though changes over 0.2 eV within a host all had the right sign. Ten widths in GaN were within 11% on average, but their order was unreliable.", "cross_sections": "Missed badly. 30 of 44 got a value. The 16 that release under three times their relaxation energy were off by a median factor of 10, and by up to 10⁵. The other 14 were off by a median factor of about 6,000, and by up to 10¹⁰ or more, nearly all too low, as were all 7 at attractive centres.", "barriers": "Missed. The cross-sections' own had a value for only 11, which missed by 0.02 eV on average, or as much as their size. Of the 16 classical barriers on the curves, 8 were under 0.1 eV, and the rest were 0.12 to 2.3 eV. So a high barrier or a small cross-section here doesn't show that the real capture is slow."}, "known_error": "A random sample, of 69 levels of 25 defects, was repeated in HSE06 in a cell about twice as large, at one k-point. In gaps over 2 eV the levels moved by 0.3% of the gap on average, the relaxation energies by 1.5% of their mean and the barriers by 5% of theirs. In narrower gaps those were 1.3%, 7% and 27%, the last mostly in a few cases. Cross-sections typically moved under twofold, but at worst by over 10⁵ (in Ge). By the later, fuller set of those repeats, about one in nine distances between the minima, and one in seven Huang–Rhys factors, moved by 10% or more. Searching 26 crossings in all coordinates changed their barriers by about 20% of their mean, and lowered 5 by over 0.1 eV. In a small cell, VASP's HSE06 repeated 172 sums of the two relaxation energies to 0.3% of their mean in the wider gaps, and to 0.5% in the narrower. In one more it ended in another electronic state, and was 55% higher. A barrier that rests on an extended curve is rough. Searching 47 defects again, with three times the random moves, found a state that was over 0.1 eV lower at 5 of their 154 stable charges (3%), all in oxides.", "definitions": "Q is the mass-weighted distance along the straight line from the higher charge's minimum (x = 0) to the lower's (x = 1). A charge's relaxation energy is its energy at the other's structure above its own minimum. Its phonon energy is from the cell's curvature along Q about that minimum, and its Huang–Rhys factor counts the phonons in its relaxation. A barrier on the curves is the least classical energy at which the two states meet, with the carrier at its band's edge. Tunnelling or a crossing off the line can make a real activation energy far lower, and a repulsive centre's field adds to it. Marcus's is (released − λ)²/4λ, for the mean relaxation energy λ, where the two are within twofold. A capture is inverted if it releases more than the final charge's relaxation energy. Light's energies are vertical ones, between the level and that band's edge. They're given where they lie in the gap and both charges keep the carrier on the defect, and don't show that it glows. A width is at half height, for a Gaussian. It takes one vibration along the line for all those in the cell, and so is narrower than they would give wherever soft and stiff ones both take part. A cross-section is for direct capture by many phonons alone, into one final structure, and is the coefficient over √(3kT/m), with the density-of-states mass. It leaves out capture through excited or hydrogen-like states, other vibrations, Auger capture and light, so a real one can be far larger. The carrier is taken to be in its band, though many oxides trap holes by themselves. A host's atom between the sites, with an empty site beside it, has sometimes just swung aside by about 1 Å, with its bonds whole. A small v is a vacancy.", "notes_with_values_in_HSE06_unless_they_name_another_method": ["Some of these results are doubtful; see the notes after them."], "band_gap_eV": {"HSE06": 0.79, "DD-r²SCAN": 0.7, "HISS": 1.06, "r²SCAN": 0.45}, "level_above_valence_band_eV": {"HSE06": 0.56, "DD-r²SCAN": 0.46, "HISS": 0.75, "r²SCAN": 0.34}, "distance_between_the_minima_u½Å": {"HSE06": 9.1, "DD-r²SCAN": 8.97, "HISS": 8.98, "r²SCAN": 8.88}, "longest_move_of_an_atom_Å": {"HSE06": 0.67, "DD-r²SCAN": 0.67, "HISS": 0.7, "r²SCAN": 0.69}, "states": [{"charge": 0, "net_spin_μB": 0, "structure_in_HSE06": "One C lies between the sites, with 3 Ge at 1.83 to 1.92 Å.", "relaxation_energy_eV": {"HSE06": 0.78, "DD-r²SCAN": 0.69, "HISS": 1.06}, "phonon_energy_meV": {"HSE06": 14, "DD-r²SCAN": 14, "HISS": 16}, "Huang_Rhys_factor": {"HSE06": 56.0, "DD-r²SCAN": 49.0, "HISS": 66.0}}, {"charge": -1, "net_spin_μB": 1, "structure_in_HSE06": "One Ge lies between the sites, with 1 C at 1.91 Å and 4 Ge at 2.40 to 2.89 Å. One C lies between the sites, with 3 Ge at 1.91 to 1.93 Å. A 4-fold site of Ge is empty, 1.03 Å from the Ge and 1.03 Å from the C. Those two atoms are 1.91 Å apart.", "relaxation_energy_eV": {"HSE06": 0.23, "DD-r²SCAN": 0.23, "HISS": 0.21}, "phonon_energy_meV": {"HSE06": 21, "DD-r²SCAN": 21, "HISS": 23}, "Huang_Rhys_factor": {"HSE06": 11.0, "DD-r²SCAN": 11.0, "HISS": 9.4}}], "electron_capture": {"reaction": "C_i(0) + e⁻ → C_i(-1)", "centre": "neutral", "energy_released_eV": {"HSE06": 0.23, "DD-r²SCAN": 0.24, "HISS": 0.31, "r²SCAN": 0.11}, "barrier_rests_on_an_extended_curve_in": "HSE06, DD-r²SCAN and HISS", "barrier_on_the_curves_eV": {"HSE06": 0.3, "DD-r²SCAN": 0.26, "HISS": 0.32}, "emitted_light_eV": {"HISS": 0.09}, "no_cross_section": "No usable electron–phonon coupling was obtained."}, "hole_capture": {"reaction": "C_i(-1) + h⁺ → C_i(0)", "centre": "attractive", "energy_released_eV": {"HSE06": 0.56, "DD-r²SCAN": 0.46, "HISS": 0.75, "r²SCAN": 0.34}, "barrier_rests_on_an_extended_curve_in": "HISS", "barrier_on_the_curves_eV": {"HSE06": 0.15, "DD-r²SCAN": 0.16, "HISS": 0.2}, "absorbed_light_that_frees_the_carrier_eV": {"DD-r²SCAN": 0.7, "HISS": 0.97}, "no_cross_section": "No usable electron–phonon coupling was obtained."}, "agreement_between_methods": {"the_level_lies": {"in the gap's upper half": "HSE06, DD-r²SCAN, HISS and r²SCAN"}, "the_lower_barrier_on_the_curves_is": {"the hole's": "HSE06, DD-r²SCAN and HISS"}, "the_electron's_capture_is": {"not inverted": "HSE06", "inverted": "DD-r²SCAN and HISS"}, "the_hole's_capture_is": {"not inverted": "HSE06, DD-r²SCAN and HISS"}, "range_of_λ_among_the_hybrids_as_percent_of_its_mean": 33}, "atoms_in_HSE06": {"orbital_that_takes_the_carrier": "By Löwdin's projections at x = 0.67 and one k-point, which can make like atoms differ, it has 24% on Ge1 (mostly p), 10% on Ge9 (mostly p) and 7% on C1 (mostly p), and 14% on the half of the atoms that is furthest from the defect.", "bonds_and_near_distances_that_change_most_Å_from_0_to_-1": ["Ge6–Ge1 3.838 → 2.604", "Ge6–Ge9 2.504 → 2.884", "Ge1–C1 1.831 → 1.913", "Ge6–Ge3 2.561 → 2.500", "Ge5–Ge7 2.437 → 2.407", "Ge10–Ge8 2.429 → 2.402"], "columns": "atom | place at x = 0, in Å from the defect's middle | move to x = 1, in Å | moments at x = 0 and 1, in μB", "nearest_atoms": ["C1 | 0.00 0.00 0.00 | -0.08 0.23 -0.32 | 0.00 0.54", "Ge1 | -1.80 0.23 -0.23 | -0.10 -0.42 -0.51 | 0.00 0.04", "Ge2 | 0.57 1.53 1.00 | -0.10 0.00 -0.02 | 0.00 0.04", "Ge3 | 0.57 -1.00 -1.53 | 0.19 0.00 -0.02 | 0.00 0.04", "Ge4 | -2.85 -1.28 1.28 | 0.08 0.06 -0.04 | 0.00 0.04", "Ge5 | -2.73 1.80 -1.80 | -0.04 0.00 0.03 | 0.00 0.04", "Ge6 | -1.06 -2.39 -2.94 | -0.25 0.40 0.40 | 0.00 0.00", "Ge7 | -4.04 3.16 -0.26 | 0.00 0.01 0.01 | 0.00 0.01", "Ge8 | -4.04 0.26 -3.16 | -0.06 0.09 -0.03 | 0.00 0.01", "Ge9 | 0.29 -3.88 -4.42 | -0.17 0.12 0.12 | 0.00 0.00", "Ge10 | -5.41 1.71 -4.56 | -0.07 0.03 -0.03 | 0.00 0.01"]}, "curves_in_HSE06": {"columns": "x | Q in u½Å | the cell's energy in eV above its own minimum, of C_i(0) | of C_i(-1). Brackets mark a point that the curve leaves out, as one charge's electrons are changing their state there or before it, and a dash one that wasn't obtained.", "points": ["-1.04 | -9.46 | 2.613 | –", "-0.78 | -7.12 | 1.415 | (1.408)", "-0.53 | -4.82 | 0.619 | (0.724)", "-0.28 | -2.55 | 0.163 | (0.371)", "0.00 | 0.00 | 0.000 | (0.231)", "0.17 | 1.52 | 0.051 | (0.212)", "0.33 | 3.03 | 0.192 | (0.220)", "0.50 | 4.55 | 0.400 | (0.256)", "0.67 | 6.07 | 0.617 | 0.281", "0.83 | 7.58 | 0.741 | 0.090", "1.00 | 9.10 | (0.778) | 0.000", "1.22 | 11.12 | (1.056) | 0.288", "1.31 | 11.90 | (1.398) | 0.636", "1.42 | 12.95 | (2.221) | 1.462", "1.52 | 13.87 | (3.437) | 2.679"]}, "repeats": {"HSE06_in_64_sites_at_one_k_point": {"note": "An atom ended 0.8 Å from its start.", "level_above_valence_band_eV": 0.62, "distance_u½Å": 9.62, "relaxation_energies_eV": [0.78, 0.3], "barriers_eV": {"electron": "0.1 to 0.4, by where the extension begins", "hole": 0.13}}}, "host_crystal": {"primitive_cell_Å": ["0.0000 2.8289 -2.8289", "-2.8285 -2.8288 0.0000", "0.0000 2.8289 2.8289"], "supercell_matrix": [[3, 6, 3], [3, 0, 3], [3, 0, -3]], "nearest_image_Å": 17, "means_over_directions_in_HSE06": {"optical_permittivity": 15.36, "static_permittivity": 15.4}, "masses_of_one_band_and_valley_in_HSE06": {"electron": {"density_of_states": 0.21, "harmonic_mean": 0.12}, "hole": {"density_of_states": 0.39, "harmonic_mean": 0.077}}}, "notes_on_the_results": {"notes_with_values_in_HSE06_unless_they_name_another_method": ["In the search for starts C_i(0) had another spin within 0.1 eV, so its spin is undecided.", "At the other charge's structure C_i(0) has a lower electronic state than the one whose values are given: by 0.37 eV in HSE06 (net spin 2 μB), 0.38 eV in DD-r²SCAN (net spin 2 μB) and 0.57 eV in HISS (net spin 2 μB).", "In HSE06, DD-r²SCAN and HISS the carrier changes its orbital on the defect between the minima. The curves keep to one orbital, so barriers beyond that change are less sure.", "In HSE06, DD-r²SCAN and HISS an atom moves by over 0.6 Å, so one straight vibration describes the change only roughly.", "In HISS an atom ended over 0.25 Å from its start, so the values are for another structure than HSE06's.", "In r²SCAN the two states didn't keep one localised orbital and their own minima along the line, so there are no curves."]}, "run_times": ["HSE06 relaxation and search for lower electronic states in our DFT code, 3 runs (217 atoms): 39 to 57 s each on one H200.", "HSE06 in our DFT code: both charges' relaxations, the points of both curves, and the searches for lower electronic states, 2 runs (65 to 217 atoms): 72 to 509 s each on one H200.", "HSE06 relaxation of the perfect supercell, and band edges in the primitive cell, in our DFT code, 2 runs (64 to 216 atoms): 12 to 19 s each on one H200.", "HSE06 electron–phonon couplings with the band edges in our DFT code (217 atoms): 107 s on one H200.", "DD-r²SCAN in our DFT code: both charges' relaxations, the points of both curves, and the searches for lower electronic states (217 atoms): 636 s on one H200.", "DD-r²SCAN relaxation of the perfect supercell, and band edges in the primitive cell, in our DFT code (216 atoms): 21 s on one H200.", "HISS in our DFT code: both charges' relaxations, the points of both curves, and the searches for lower electronic states (217 atoms): 580 s on one H200.", "HISS relaxation of the perfect supercell, and band edges in the primitive cell, in our DFT code (216 atoms): 32 s on one H200.", "r²SCAN in our DFT code: both charges' relaxations, the points of both curves, and the searches for lower electronic states (217 atoms): 5,243 s on 32 vCPUs (Intel Xeon).", "r²SCAN relaxation of the perfect supercell, and band edges in the primitive cell, in our DFT code (216 atoms): 46 s on 32 vCPUs (AMD EPYC)."]}